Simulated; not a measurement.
{"formula": "TiMnGa4", "space_group": "P4/mmm", "property": "Bader charges", "method": {"name": "r²SCAN, with Bader's analysis of the density", "program": "our DFT code", "known_error": "In our tests on over 100 crystals, our DFT code's and VASP's mean charges of an element differed by 0.01 e in the median, and by about 0.3 e at most, in perchlorates, where our DFT code's match a calculation with all the electrons."}, "notes": ["A Bader charge is not an oxidation state: in a salt it's usually smaller, and in an alloy it also counts how the atoms share the space.", "Our own script averages the atoms' charges, and gives any maximum of the density on a bond between two like atoms of a non-metal or metalloid to those atoms.", "Electrons between the atoms, as in an electride, count as an atom's unless the density has a maximum there.", "The remaining notes are on the crystal's structure and ground state.", "r²SCAN can give a metal moments that are too large, or that the real one lacks, and can choose the wrong order."], "structure": {"cell": {"a": 4.398, "c": 5.368}, "sites": [["Ti", "1a", 0, 0, 0], ["Mn", "1b", 0, 0, 0.5], ["Ga", "4i", 0, 0.5, 0.2615]], "relaxed_in": "r²SCAN", "starting_structure": "a calculated one from the Alexandria database"}, "values": {"mean_charges_e": {"Ti": 1.19, "Mn": -0.05, "Ga": -0.28}, "mean_basin_volumes_Å3": {"Ti": 10.6, "Mn": 13.2, "Ga": 20.0}}, "ground_state": {"method": "r²SCAN", "program": "our DFT code", "energy_above_hull_meV_per_atom": 125, "magnetic_order": "antiferromagnetic"}, "run_times": {"this_property": ["Our DFT code, r²SCAN single point with Bader charges (12 atoms, 432 k-points, spin-polarised): 26 s on 16 vCPUs (AMD EPYC)."]}}